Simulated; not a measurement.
{"material": "amorphous Al₀.₇Ta₀.₃O₁.₅₄N₀.₁₇ on 4H-SiC", "family": "amorphous insulators on GaN and silicon carbide", "design": {"channel": "4H-SiC", "host": "Al", "guest": "Ta", "share": 0.3, "nitrogen": 0.1}, "what": "one cell of amorphous Al₀.₇Ta₀.₃O₁.₅₄N₀.₁₇", "formula": "Al30Ta13N7O67", "method": "Quenched from the melt with the learned potential PET-MAD, which also gave the vibrations, and relaxed with its cell in r²SCAN (our DFT code). The gap with vibrations is from one snapshot, so its difference from the gap at rest is noisy. A gap is at Γ. It passes over one filled level for every 20 anions, and up to as many empty ones that are spread over fewer than ten atoms. Our DFT code is version 0.2.0, and VASP is version 6.6.1, in our patched build r10. PET-MAD gives forces in two ways, as the gradient of its energy and by a quicker direct prediction, which needn't agree with it. This cell was quenched with the gradient, and the glasses in the method's own check against measurements with the direct forces. The optical permittivity is from r²SCAN in VASP.", "check_against_measurements": {"summary": "Barriers for holes were compared with 18 photoemission values from three groups, mostly of simple oxides on GaN. A change of insulator within one group's values was 0.63 eV off, against 1.03 eV for predicting no change, but among the metal oxides alone it was hardly better than predicting no change. Barriers for electrons failed the same check (1.6 eV off, no better than no change), and oxynitrides, the interface's own dipole and the other properties are unchecked.", "properties": {"barrier for holes": {"bar": "missed, with an error in a change of 0.63 eV, where 0.5 was allowed and predicting no change gives 1.03", "least_change_taken_as_resolved": "0.65 eV"}}, "failed": {"barrier for electrons": "an error in a change of 1.63 eV, against a bar of 0.50 and 1.60 for predicting no change"}}, "known_limit": "Against 12 measured cases on GaN and SiC, ten of this method's conduction edges were within about 0.8 eV, as often high as low. MgO's was about 3 eV too low, and that of an oxide of Al and Ti 1.5 eV too high. So a change in the barrier for electrons between insulators was no better than predicting none.", "caveats": ["By our own rule, a cell is partly crystallised if its cations' strongest Bragg peak is over half a perfect crystal's. Glassy ones have 0.15 to 0.4 of it, and some lie between.", "The hybrid's gaps of these glasses can miss those of real films by about 2 eV either way. Silica's is 9.9 eV against a measured 8.9 (Afanas'ev and Stesmans, 2000), and MgO's barriers on GaN are 2.3 eV for holes and 0.1 for electrons, against a measured 1.2 and 2.8 (Supardan and colleagues, 2019)."], "quench_ps": 14.4, "partly_crystallised": false, "density_g_cm3": 5.039, "optical_permittivity_zz": 3.449, "gap_ev": {"r2scan": 4.141, "hse06": 5.182, "dielectric_dependent_pbe0": 6.303, "dielectric_dependent_pbe0_with_vibrations": 6.283}, "cations": {"Al": {"anions_around": 4.4, "median_bond_angstrom": 1.807}, "Ta": {"anions_around": 5.769, "median_bond_angstrom": 1.982}}, "largest_force_left_ev_angstrom": 0.05, "structure_from_learned_potential": {"lattice_angstrom": [[11.283, 0.0, 0.0], [0.0, 11.283, 0.0], [0.0, 0.0, 11.283]], "sites_fractional": [["O", 0.0234, 0.054, 0.1912], ["Al", 0.8901, 0.031, 0.816], ["O", 0.6253, 0.8656, 0.3553], ["O", 0.9156, 0.7163, 0.7093], ["Al", 0.9198, 0.0418, 0.3041], ["O", 0.8263, 0.3641, 0.2779], ["Ta", 0.1375, 0.4463, 0.7131], ["Ta", 0.5912, 0.0301, 0.9365], ["Al", 0.1364, 0.1594, 0.755], ["O", 0.8746, 0.7499, 0.3075], ["O", 0.3802, 0.6674, 0.8336], ["Al", 0.5237, 0.7457, 0.2894], ["O", 0.3172, 0.5485, 0.3778], ["Ta", 0.4822, 0.4935, 0.372], ["O", 0.9125, 0.279, 0.4981], ["O", 0.1331, 0.1128, 0.5971], ["Al", 0.3059, 0.0624, 0.4406], ["Al", 0.3909, 0.0499, 0.7199], ["N", 0.7373, 0.0871, 0.8705], ["Ta", 0.2828, 0.5891, 0.215], ["O", 0.9689, 0.8539, 0.5271], ["O", 0.1839, 0.9263, 0.0683], ["O", 0.6393, 0.7568, 0.1652], ["O", 0.9951, 0.4035, 0.0678], ["O", 0.6212, 0.2208, 0.2525], ["Ta", 0.933, 0.7435, 0.9123], ["O", 0.7317, 0.2501, 0.6879], ["O", 0.1408, 0.7651, 0.8734], ["Ta", 0.161, 0.3686, 0.9781], ["O", 0.5233, 0.4263, 0.7925], ["O", 0.1349, 0.8766, 0.6609], ["Al", 0.8655, 0.4562, 0.983], ["O", 0.5033, 0.81, 0.6049], ["O", 0.5483, 0.8568, 0.9148], ["O", 0.5721, 0.6524, 0.4108], ["O", 0.4875, 0.1585, 0.946], ["O", 0.9494, 0.6097, 0.5115], ["Al", 0.6837, 0.0834, 0.6913], ["Ta", 0.0087, 0.6732, 0.367], ["O", 0.0141, 0.5358, 0.2829], ["O", 0.4885, 0.263, 0.6515], ["Ta", 0.6079, 0.6649, 0.5808], ["Al", 0.9673, 0.4007, 0.2265], ["Al", 0.3889, 0.3168, 0.7734], ["O", 0.0007, 0.7514, 0.0625], ["Al", 0.7158, 0.0999, 0.2025], ["Al", 0.7883, 0.2762, 0.4018], ["Ta", 0.0935, 0.0633, 0.0437], ["O", 0.9085, 0.5758, 0.8976], ["O", 0.8098, 0.9632, 0.2199], ["O", 0.6626, 0.3297, 0.4768], ["N", 0.112, 0.3054, 0.8333], ["Al", 0.5833, 0.5236, 0.1154], ["O", 0.8053, 0.9762, 0.6859], ["O", 0.5152, 0.5012, 0.5494], ["Al", 0.0851, 0.9666, 0.5341], ["Al", 0.6969, 0.3455, 0.1754], ["O", 0.1456, 0.0412, 0.8624], ["O", 0.5519, 0.3735, 0.0741], ["O", 0.7777, 0.7758, 0.9565], ["O", 0.3047, 0.1758, 0.7556], ["Al", 0.82, 0.1926, 0.9651], ["Al", 0.7489, 0.8285, 0.2592], ["O", 0.2564, 0.6752, 0.058], ["Al", 0.4419, 0.2763, 0.0346], ["Al", 0.0658, 0.7368, 0.6154], ["N", 0.1684, 0.2142, 0.0814], ["O", 0.4214, 0.3377, 0.3583], ["O", 0.6349, 0.0451, 0.5427], ["O", 0.2036, 0.9445, 0.4272], ["O", 0.7374, 0.7589, 0.5577], ["O", 0.1281, 0.3508, 0.5685], ["Ta", 0.524, 0.9522, 0.4694], ["O", 0.3802, 0.0144, 0.5703], ["Al", 0.88, 0.2943, 0.7387], ["Al", 0.2464, 0.8001, 0.3863], ["N", 0.4545, 0.6044, 0.2089], ["O", 0.3442, 0.9106, 0.7884], ["O", 0.6231, 0.0208, 0.0977], ["O", 0.614, 0.4628, 0.2667], ["O", 0.7728, 0.2167, 0.1051], ["Al", 0.4637, 0.8009, 0.7743], ["N", 0.2357, 0.4313, 0.1591], ["Al", 0.2426, 0.655, 0.9032], ["Al", 0.184, 0.8983, 0.8066], ["O", 0.5701, 0.6119, 0.9836], ["Al", 0.1457, 0.7815, 0.1072], ["N", 0.4501, 0.0614, 0.364], ["Al", 0.4792, 0.2035, 0.3002], ["O", 0.1226, 0.6059, 0.6827], ["O", 0.2297, 0.1886, 0.3852], ["O", 0.8022, 0.136, 0.3377], ["O", 0.1464, 0.7191, 0.4788], ["Al", 0.8783, 0.5667, 0.6469], ["O", 0.7235, 0.5305, 0.6367], ["O", 0.1693, 0.5185, 0.8958], ["Al", 0.5088, 0.5708, 0.845], ["O", 0.9446, 0.0972, 0.9668], ["O", 0.748, 0.4747, 0.0832], ["O", 0.9439, 0.432, 0.6957], ["O", 0.4005, 0.8131, 0.3638], ["Ta", 0.2301, 0.2773, 0.2271], ["O", 0.8418, 0.3279, 0.8912], ["O", 0.9592, 0.1575, 0.7424], ["Al", 0.849, 0.8413, 0.6247], ["O", 0.0057, 0.0647, 0.4312], ["O", 0.3845, 0.2153, 0.1709], ["Al", 0.6339, 0.7547, 0.0049], ["O", 0.3364, 0.3419, 0.9364], ["O", 0.5784, 0.6765, 0.7529], ["O", 0.5432, 0.0353, 0.7551], ["Ta", 0.61, 0.3677, 0.6292], ["O", 0.0659, 0.3004, 0.3041], ["O", 0.2987, 0.4268, 0.7092], ["Ta", 0.0679, 0.2295, 0.473], ["O", 0.9581, 0.8967, 0.8445], ["N", 0.1667, 0.7266, 0.261]]}, "structure_after_r2scan": {"lattice_angstrom": [[11.212, -0.064, 0.126], [-0.064, 11.254, -0.068], [0.126, -0.068, 11.315]], "sites_fractional": [["O", 0.0285, 0.0484, 0.191], ["Al", 0.8899, 0.0296, 0.8155], ["O", 0.6268, 0.8676, 0.3554], ["O", 0.9164, 0.7141, 0.7069], ["Al", 0.9205, 0.0408, 0.3027], ["O", 0.8248, 0.3706, 0.2796], ["Ta", 0.1406, 0.446, 0.7118], ["Ta", 0.5894, 0.0302, 0.9376], ["Al", 0.1378, 0.1584, 0.7519], ["O", 0.8762, 0.7532, 0.3084], ["O", 0.3812, 0.6661, 0.8354], ["Al", 0.524, 0.7467, 0.2914], ["O", 0.3094, 0.5481, 0.3776], ["Ta", 0.4763, 0.4964, 0.3756], ["O", 0.9122, 0.2813, 0.4976], ["O", 0.1377, 0.1133, 0.5923], ["Al", 0.3026, 0.0673, 0.448], ["Al", 0.3923, 0.0476, 0.7224], ["N", 0.7368, 0.0885, 0.8698], ["Ta", 0.2801, 0.5895, 0.2152], ["O", 0.9704, 0.8488, 0.5243], ["O", 0.1868, 0.9244, 0.0589], ["O", 0.6404, 0.7563, 0.1661], ["O", 0.9944, 0.4043, 0.0677], ["O", 0.6209, 0.2224, 0.254], ["Ta", 0.9349, 0.7437, 0.9142], ["O", 0.7336, 0.2487, 0.6873], ["O", 0.1381, 0.7615, 0.8693], ["Ta", 0.1596, 0.368, 0.9748], ["O", 0.5247, 0.4274, 0.7922], ["O", 0.1332, 0.8785, 0.6601], ["Al", 0.8661, 0.4565, 0.9842], ["O", 0.5015, 0.8064, 0.6087], ["O", 0.5466, 0.8558, 0.9182], ["O", 0.5678, 0.655, 0.4126], ["O", 0.4849, 0.1574, 0.9472], ["O", 0.9474, 0.6039, 0.5082], ["Al", 0.6853, 0.0817, 0.691], ["Ta", 0.0086, 0.6759, 0.3688], ["O", 0.0203, 0.5395, 0.279], ["O", 0.4914, 0.2594, 0.6545], ["Ta", 0.6061, 0.6639, 0.5818], ["Al", 0.9677, 0.4037, 0.2266], ["Al", 0.3902, 0.3165, 0.7736], ["O", 0.9995, 0.7552, 0.0641], ["Al", 0.7168, 0.1027, 0.2016], ["Al", 0.7906, 0.2784, 0.4007], ["Ta", 0.0918, 0.0592, 0.0385], ["O", 0.9109, 0.5761, 0.899], ["O", 0.8101, 0.9645, 0.2162], ["O", 0.6645, 0.3278, 0.4777], ["N", 0.1129, 0.3048, 0.8302], ["Al", 0.5831, 0.5254, 0.1167], ["O", 0.8065, 0.9728, 0.686], ["O", 0.5162, 0.5002, 0.5504], ["Al", 0.0827, 0.9667, 0.5335], ["Al", 0.6951, 0.3491, 0.1784], ["O", 0.1441, 0.0407, 0.8584], ["O", 0.5501, 0.3746, 0.0763], ["O", 0.7775, 0.7767, 0.9568], ["O", 0.3057, 0.1739, 0.756], ["Al", 0.8197, 0.1937, 0.9652], ["Al", 0.751, 0.8292, 0.2584], ["O", 0.2513, 0.6721, 0.0576], ["Al", 0.44, 0.2775, 0.035], ["Al", 0.0687, 0.7358, 0.6163], ["N", 0.1665, 0.2121, 0.0736], ["O", 0.4254, 0.3383, 0.3687], ["O", 0.6364, 0.0438, 0.5436], ["O", 0.2028, 0.9464, 0.4272], ["O", 0.7381, 0.7564, 0.5548], ["O", 0.1305, 0.3486, 0.5679], ["Ta", 0.522, 0.9544, 0.4694], ["O", 0.3776, 0.0122, 0.5731], ["Al", 0.8812, 0.2931, 0.7385], ["Al", 0.2473, 0.8026, 0.3877], ["N", 0.4514, 0.6078, 0.2092], ["O", 0.3434, 0.9083, 0.7905], ["O", 0.6235, 0.023, 0.0971], ["O", 0.6097, 0.4671, 0.2677], ["O", 0.774, 0.2211, 0.1056], ["Al", 0.4649, 0.8005, 0.7764], ["N", 0.2366, 0.4277, 0.1591], ["Al", 0.2409, 0.6549, 0.9032], ["Al", 0.182, 0.8966, 0.8054], ["O", 0.5701, 0.6121, 0.9849], ["Al", 0.1457, 0.7831, 0.1087], ["N", 0.4493, 0.0649, 0.3694], ["Al", 0.4769, 0.2058, 0.3019], ["O", 0.126, 0.6054, 0.6793], ["O", 0.2282, 0.1881, 0.3801], ["O", 0.8056, 0.1395, 0.3335], ["O", 0.148, 0.7173, 0.4783], ["Al", 0.8789, 0.5633, 0.6457], ["O", 0.7228, 0.5288, 0.6385], ["O", 0.1687, 0.5175, 0.8933], ["Al", 0.5112, 0.572, 0.8464], ["O", 0.9428, 0.0974, 0.9672], ["O", 0.7474, 0.4775, 0.085], ["O", 0.9452, 0.4314, 0.6958], ["O", 0.402, 0.8156, 0.3686], ["Ta", 0.224, 0.2724, 0.2208], ["O", 0.8427, 0.3283, 0.891], ["O", 0.9602, 0.1559, 0.7408], ["Al", 0.8492, 0.8371, 0.6239], ["O", 0.0015, 0.0634, 0.4329], ["O", 0.384, 0.2156, 0.1731], ["Al", 0.6327, 0.7561, 0.0068], ["O", 0.3371, 0.3421, 0.9356], ["O", 0.5824, 0.6789, 0.7552], ["O", 0.5444, 0.0301, 0.7563], ["Ta", 0.6133, 0.3665, 0.6298], ["O", 0.061, 0.2994, 0.3028], ["O", 0.302, 0.4247, 0.7069], ["Ta", 0.0672, 0.2295, 0.4705], ["O", 0.9586, 0.897, 0.8457], ["N", 0.1686, 0.733, 0.2615]]}, "run_times": ["r²SCAN and HSE06 on the channel's crystal in our DFT code (8 atoms): 8 s on 16 vCPUs (Intel Xeon).", "melt and quench of the insulator on the channel with PET-MAD, 10 runs (288 atoms): 1,236 to 1,869 s each on 16 vCPUs (AMD EPYC).", "r²SCAN relaxation of the stack in our DFT code, 10 runs (384 atoms): 249 to 500 s each on 16 vCPUs (AMD EPYC, Intel Xeon).", "melt, quench and vibrations of the glass with PET-MAD, on its energy's gradient, 6 runs (117 atoms): 4,032 to 4,172 s each on 4 vCPUs (AMD EPYC).", "r²SCAN relaxation of the glass in our DFT code, 6 runs (117 atoms): 102 to 242 s each on 16 vCPUs (AMD EPYC, Intel Xeon).", "levels of the glass in our DFT code, once with HSE06 and twice with dielectric-dependent PBE0, 6 runs (117 atoms): 168 to 383 s each on 16 vCPUs (AMD EPYC, Intel Xeon)."]}